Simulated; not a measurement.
{"formula": "Ca2Pd5Au12", "space_group": "R-3m", "property": "plasma frequency and Fermi velocity", "method": {"name": "r²SCAN", "program": "The DFT code and BoltzTraP2 26.3.1", "known_error": "In our tests on 28 metals, its plasma frequencies missed the measured ones by 13% in the median and were mostly too high, most of all in the magnets Fe and FeSn, at 1.7 and 2.6 times the measured."}, "notes": ["BoltzTraP2 interpolated the bands from 10066 irreducible k-points. The sums over the Fermi surface are at 300 K, without spin–orbit coupling. The plasma frequency is Drude's, unscreened. All electrons are taken to have one mean free path λ, which isn't calculated. Correlations that make electrons heavier are left out."], "structure": {"cell": {"a": 9.44, "c": 13.825}, "sites": [["Ca", "6c", 0, 0, 0.3242], ["Pd", "6c", 0, 0, 0.1006], ["Pd", "9d", 0.5, 0, 0.5], ["Au", "18f", 0.303, 0, 0], ["Au", "18h", 0.1662, 0.8338, 0.1811]], "relaxed_in": "r²SCAN", "starting_structure": "a calculated one from the Alexandria database"}, "values": {"plasma_frequency_eV": 4.47, "rms_fermi_velocity_1e5_m_per_s": 6.59, "resistivity_times_mean_free_path_1e-16_ohm_m2": 17.4, "lowest_plasma_frequency_eV": 4.03, "highest_plasma_frequency_eV": 5.24, "resistivity_times_mean_free_path_along_best_axis_1e-16_ohm_m2": 13.2, "resistivity_times_mean_free_path_along_worst_axis_1e-16_ohm_m2": 20.7}, "ground_state": {"method": "r²SCAN", "program": "dft", "energy_above_hull_meV_per_atom": 29, "magnetic_order": "none"}, "notes_on_the_results": {"notes": ["The plasma frequency is 4.03 eV in the ab plane and 5.24 along c, with a root mean square of 4.47. On their own k-mesh, these sums have 0.33 states per eV and atom at the Fermi level.", "The resistivity times λ is 20.7 × 10⁻¹⁶ Ω m² in the ab plane and 13.2 along c, with a harmonic mean of 17.4."]}, "run_times": {"this_property": ["r²SCAN single point with band energies, 34 runs (19 atoms, 175 k-points): from 14 s (bands at 31 k-points) to 4.6 min (bands at 630 k-points) on 16 vCPUs, summing to 82 min.", "BoltzTraP2, band interpolation and Boltzmann transport, 5 runs (19 atoms, 7 bands): from 3 s (31 irreducible k-points) to 11 s (1,243 irreducible k-points) on 4 vCPUs (AMD EPYC), summing to 30 s.", "BoltzTraP2, band interpolation and Boltzmann transport, 2 runs (19 atoms, 7 bands): 79 s (3,560 irreducible k-points) and 6.8 min (10,066 irreducible k-points) on 32 vCPUs.", "Together these used 26 vCPU-hours."]}}